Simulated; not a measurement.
{"formula": "La6SbAs5", "space_group": "C2/m", "property": "Mössbauer parameters", "of": {"nucleus": "121Sb"}, "method": {"name": "r²SCAN+rVV10", "program": "dft", "known_error": "In our tests its isomer shifts missed 16 measured ones by 0.5 mm/s on average, and its quadrupole couplings missed 83 measured ones of various elements, three of them Sb's, by 10% in the median."}, "notes": ["The parameters are for atoms at rest. Velocities are for the γ ray of 37.13 keV. The coupling is eQVzz, for the ground level's tabulated quadrupole moment Q of −543 mb (Stone, IAEA, INDC(NDS)-0833, 2021).", "The isomer shift is against InSb, from the density at the nucleus by a straight line that is fitted to the measured shifts of 16 sites. In our tests that line put InSb itself at +0.47 mm/s, and not at zero. How well it ranks similar crystals hasn't been tested.", "Spin–orbit coupling is left out, which can move the gradients at and beside Sb. In our tests it moved some heavy elements' by next to nothing, and Bi's in Bi₂Se₃ by over half."], "caution": "Some of these results are doubtful; see the notes after them.", "structure": {"cell": {"a": 7.641, "b": 13.228, "c": 7.636, "beta": 109.47}, "sites": [["La", "4i", 0.2574, 0, 0.745], ["La", "8j", 0.2439, 0.3287, 0.7457], ["Sb", "2a", 0, 0, 0], ["As", "2d", 0, 0.5, 0.5], ["As", "4g", 0, 0.3332, 0], ["As", "4h", 0, 0.1648, 0.5]], "relaxed_in": "r²SCAN+rVV10", "starting_structure": "a calculated one from the Alexandria database"}, "values": {"sites": {"Sb": {"isomer_shift_mm_per_s": 0.98, "quadrupole_coupling_mm_per_s": -0.08, "Vzz_1e21_V_per_m2": 0.193, "asymmetry": 0.59, "Vzz_axis": "at 20° to its shortest bond (to La)"}}}, "ground_state": {"method": "r²SCAN+rVV10", "program": "dft", "energy_above_hull_meV_per_atom": 14, "magnetic_order": "none"}, "notes_on_the_results": {"notes": ["At Sb, a coarser mesh of k-points changes the quadrupole coupling by 0.01 mm/s.", "By Löwdin's projections, Sb's valence shell holds 1.52 s and 3.88 p electrons, of which the p orbital along the axis of Vzz holds 1.29 electrons, and the two across it 1.29 each on average. These counts move charge from anions to cations, so they compare only between sites with like neighbours, and to about 0.03 electron. In our tests an imbalance of under 0.2 electron followed the gradient poorly. In a few test crystals an s electron was worth about −19 mm/s of shift, and a p electron +1.", "The remaining notes are on the crystal's structure and ground state.", "The ground state's bands, in r²SCAN+rVV10, touch or overlap only slightly, and that functional can close a real gap."]}, "run_times": {"this_property": ["r²SCAN+rVV10 single point with electric field gradients, 2 runs (12 atoms): 20 s (294 k-points) and 55 s (576 k-points) on 16 vCPUs (Intel Xeon).", "r²SCAN+rVV10 single point (12 atoms, 294 k-points): 38 s on 16 vCPUs (Intel Xeon).", "Together these used 30 vCPU-minutes."]}}